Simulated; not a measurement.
{"formula": "TlCaTeBr", "space_group": "R3m", "property": "refractive index and optical absorption", "method": {"name": "r²SCAN+rVV10 by independent particles, moved to HSE06's gap, without excitons, local fields, phonons or spin–orbit coupling", "program": "dft", "known_error": "In our tests on 54 crystals with direct gaps over 1.2 eV, it missed the refractive index measured below the gap by 3% on average, while Abbe numbers were about a quarter too high, and absorption near the edge was often only half the measured."}, "notes": ["Local fields would lower the index and the absorption most for light polarised perpendicular to its layers. In our tests on four layered semiconductors, that index less the one within the layers was 0.2 to 0.6 too high, so a large birefringence may be half the real one, and a small one many times too small or of the wrong sign. If p, d or f levels of Tl and Te form a band edge, spin–orbit coupling mixes them, which can shrink the spread between polarisations.", "The onsets share the error of HSE06's gap. In our tests on ten halides of Tl or Pb, HSE06 without spin–orbit coupling missed the measured gap by 0.3 eV on average, either way.", "In our tests on five halides of Tl or Pb, HSE06's gap with the coupling was 0.4 to 1.0 eV narrower than the measured one.", "Coordinates of k are in the reciprocal axes of the conventional cell.", "The remaining notes are on the crystal's structure and ground state.", "Without spin–orbit coupling, the gap in r²SCAN+rVV10 of a halide of Tl or Pb is typically about 10% too narrow.", "With spin–orbit coupling a gap in r²SCAN+rVV10 is usually too narrow, so it needn't be nearer the real one than the gap without."], "caution": "Some of these results are doubtful; see the notes after them.", "values": {"refractive_index_at_long_wavelengths": 2.41, "electronic_permittivity": 5.82, "refractive_index_at_589_nm": 2.62, "refractive_index_at_589_nm_by_polarisation": {"across c": 2.61, "along c": 2.63}, "birefringence_at_long_wavelengths": 0.023, "birefringence_at_589_nm": 0.012, "abbe_number": 8.6, "onset_of_direct_absorption_at_1_per_μm_eV": 3.18, "onset_above_band_gap_eV": 0.37, "onset_of_direct_absorption_at_10_per_μm_eV": 3.51, "direct_absorption_at_589_nm_per_μm": 0, "efficiency_of_an_ideal_solar_cell_0.5_μm_thick_by_direct_absorption_percent": 3.1}, "structure": {"cell": {"a": 4.41, "c": 24.465}, "sites": [["Tl", "3a", 0, 0, 0], ["Ca", "3a", 0, 0, 0.1792], ["Te", "3a", 0, 0, 0.5858], ["Br", "3a", 0, 0, 0.7817]], "relaxed_in": "r²SCAN+rVV10", "starting_structure": "a calculated one from the Alexandria database"}, "ground_state": {"method": "r²SCAN+rVV10", "program": "dft", "energy_above_hull_meV_per_atom": 35, "magnetic_order": "none"}, "notes_on_the_results": {"notes": ["Every transition is moved up by 0.23 eV, which makes the least direct gap 2.99 eV, as in HSE06. The band gap in HSE06 is 2.80 eV, and without phonons nothing is absorbed between the two.", "The transition across r²SCAN+rVV10's least direct gap, at the zone-boundary point k = (0, 0, 1.5), is allowed: its Kane energy 2|p|²/m is 2.58 eV, as a mean over polarisations (0.00 across c and 7.8 along c).", "Some polarisation reaches 1 per μm at 3.03 eV, and at 3.21 eV all of them do, a spread of 0.19 eV. By axis, it is first reached at 3.21 eV across c and 3.03 eV along c.", "Up to 10 eV, the mean ε₂, smoothed by 0.1 eV, has 5 peaks, of which the lowest in energy and the most prominent are 11 at 3.8 eV, 12 at 4.4 eV, 12 at 5.3 eV and 3.7 at 9.2 eV.", "Sunlight (AM1.5G) offers 3.1 mA/cm² above the band gap of 2.80 eV, of which a film 500 nm thick on a mirror, with no reflection at its front, absorbs 1.4 by direct transitions. With only the radiative loss of a perfect absorber with that gap, a film's efficiency would be 3.1%.", "Spin–orbit coupling, which is left out, narrows the least direct gap by 0.30 eV, and may move the onsets by as much. The Abbe number would be lower, with the edge so near to blue light. A solar cell's efficiency could be far from this one."]}, "run_times": {"this_property": ["HSE06 single point with band energies (4 atoms, 75 k-points, bands at 4 k-points): 16 s on 16 vCPUs (Intel Xeon).", "r²SCAN+rVV10 single point with independent-particle optics (4 atoms, 196 k-points, 53 bands, k·p interpolation between the k-points): 33 s on 4 vCPUs (Intel Xeon).", "r²SCAN+rVV10 single point with independent-particle optics (4 atoms, 196 k-points, 1 k-point for the optics, 16 empty bands): 17 s on 4 vCPUs (Intel Xeon).", "Together these used 7.6 vCPU-minutes."]}}